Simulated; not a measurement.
{"formula": "Sr4Al6O12(SO4)", "space_group": "I-43m", "property": "large polarons", "method": {"name": "r²SCAN, by Fröhlich's model and Feynman's solution of it, from the band masses, the Born charges and the vibrations at Γ", "program": "dft", "known_error": "In our tests on six simple semiconductors and halides, the electrons' coupling lay within 20% of the value that follows from measurements in five (listed by Devreese, arXiv:cond-mat/0004497) and was half of it in CuCl (whose measured phonon we took from memory), and holes, edges of d or f bands and compounds of Pb, Bi or Po weren't tested."}, "notes": ["Masses are in electron masses, at the polar phonons' energy from each band edge, and α is the Fröhlich coupling. The model leaves out short-range forces, which can trap a carrier whatever its α.", "Here k is in the reciprocal vectors of the cell that is given.", "The remaining notes are on the crystal's structure and ground state.", "A real form can lie above another if it is made at high pressure or temperature. DFT can also misrank two forms, as r²SCAN puts rutile above anatase, and hcp Co above bcc.", "The gap in r²SCAN is typically 20 to 30% too narrow, by our tests."], "caution": "Some of these results are doubtful; see the notes after them.", "values": {"electron_frohlich_coupling": null, "electron_polaron_binding_meV": null, "electron_polaron_mass_m_e": null, "hole_frohlich_coupling": null, "hole_polaron_binding_meV": null, "hole_polaron_mass_m_e": null, "mean_longitudinal_polar_phonon_meV": null}, "structure": {"cell": {"a": 9.331}, "sites": [["Sr", "8c", 0.1966, 0.1966, 0.1966], ["Al", "12d", 0.25, 0.5, 0], ["S", "2a", 0, 0, 0], ["O", "8c", 0.4081, 0.4081, 0.4081], ["O", "24g", 0.153, 0.153, 0.454]], "relaxed_in": "r²SCAN", "starting_structure": "a calculated one from the Open Quantum Materials Database"}, "ground_state": {"method": "r²SCAN", "program": "dft", "energy_above_hull_meV_per_atom": 23, "magnetic_order": "none"}, "notes_on_the_results": {"notes": ["A vibration at Γ is imaginary, at 94i cm⁻¹, so the crystal would distort. That vibration's kinetic energy is 95% O.", "ε∞ is 2.52. What follows is for the undistorted crystal, and leaves out any vibration that stays imaginary with the long wave's own field. By the others, 1/ε∞ − 1/ε₀, as a mean over directions, is 0.295. The longitudinal polar modes that screen most lie between 15 and 116 meV. One mean stands for them only roughly. Of all this, only ε∞ counts as a value.", "Electrons, at Γ: the conductivity mass is 0.47, and α uses ⟨√m⟩² = 0.47. Summed over the polar modes, α is 4.14, and with a mean phonon of 39 meV the length √(ħ/2mω) is 14.3 Å. The polaron is bound by 173 meV, and its mass is 1.3. None of these numbers for the electrons counts as a value, since the crystal would distort.", "Holes, at a point near k = (0.4, 0, 0): the conductivity mass is 27, and α uses ⟨√m⟩² = 35. Summed over the polar modes, α is 35.52, and with a mean phonon of 39 meV the length √(ħ/2mω) is 1.7 Å. The polaron is bound by 5360 meV, and its mass is 2200000. With the band's anisotropy, the coupling is taken to add to the polaron's mass as α = 45.26 would in a round band. By direction and band, the masses run from about 15 to 95 or more, so one mass stands for them only roughly. The polaron's binding and mass are unsure, since so strongly coupled a carrier may well trap itself and hop, which a large polaron's model doesn't describe. None of these numbers for the holes counts as a value, since the crystal would distort.", "The remaining notes are on the crystal's structure and ground state.", "The crystal lies 23 meV per atom above another structure of this formula, in space group Aem2."]}, "run_times": {"this_property": ["r²SCAN DFPT Γ-point phonons, permittivity and Born charges with their ground state (27 atoms, 3×3×3 k-mesh, further k-points of its own for the field's response): 80 s on 16 vCPUs (Intel Xeon).", "r²SCAN single point with band energies, 2 runs (27 atoms, 3×3×3 k-mesh, bands at 49 k-points): 21 to 23 s each on 16 vCPUs (Intel Xeon).", "Together these used 33 vCPU-minutes."]}}